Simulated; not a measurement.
{"formula": "LaMg3Bi3", "space_group": "P6_3/m", "property": "refractive index and optical absorption", "method": {"name": "r²SCAN+rVV10 by independent particles, moved to HSE06's gap, without excitons, local fields, phonons or spin–orbit coupling", "program": "dft", "known_error": "In our test on PbTe, whose gap spin–orbit coupling nearly closes, this method falsely made it a solar cell of 28% efficiency."}, "notes": ["If p, d or f levels of Bi form a band edge, spin–orbit coupling mixes them, which can brighten a weak or forbidden transition, though not one that parity forbids. r²SCAN+rVV10 misplaces the f levels of La, so the transitions from or to them are unreliable.", "The onsets share the error of HSE06's gap. In our tests on 56 compounds of Tl, Pb or Bi, HSE06 without spin–orbit coupling missed the measured gap by 0.5 eV on average, and was usually too wide.", "The remaining notes are on the crystal's structure and ground state.", "The ground state's two gaps alone don't show whether spin–orbit coupling has inverted the bands.", "Without spin–orbit coupling, the gap in r²SCAN+rVV10 of a compound of Pb, Bi or Po can be far wider than the real one, as it is in PbTe and Bi₂Te₃.", "With spin–orbit coupling a gap in r²SCAN+rVV10 is usually too narrow, unless the bands are inverted, so it needn't be nearer the real one than the gap without."], "caution": "Some of these results are doubtful; see the notes after them.", "structure": {"cell": {"a": 11.534, "c": 4.54}, "sites": [["La", "2c", "1/3", "2/3", 0.25], ["Mg", "6h", 0.4073, 0.0438, 0.25], ["Bi", "6h", 0.4294, 0.3026, 0.25]], "relaxed_in": "r²SCAN+rVV10", "starting_structure": "a calculated one from the Alexandria database"}, "values": {"refractive_index_at_long_wavelengths": 3.44, "electronic_permittivity": 11.8, "refractive_index_at_589_nm": 4.45, "refractive_index_at_589_nm_by_polarisation": {"across c": 4.52, "along c": 4.32}, "birefringence_at_long_wavelengths": 0.278, "birefringence_at_589_nm": 0.204, "abbe_number": null, "onset_of_direct_absorption_at_1_per_μm_eV": 1.12, "onset_above_band_gap_eV": 0.36, "onset_of_direct_absorption_at_10_per_μm_eV": 1.23, "direct_absorption_at_589_nm_per_μm": 49, "efficiency_of_an_ideal_solar_cell_0.5_μm_thick_by_direct_absorption_percent": 19.4}, "ground_state": {"method": "r²SCAN+rVV10", "program": "dft", "energy_above_hull_meV_per_atom": 116, "magnetic_order": "none"}, "notes_on_the_results": {"notes": ["Spin–orbit coupling takes much of HSE06's gap, so this spectrum, which lacks it, may be far from the real one.", "Every transition is moved up by 0.09 eV, which makes the least direct gap 0.88 eV, as in HSE06. The band gap in HSE06 is 0.76 eV, and without phonons nothing is absorbed between the two.", "The transition across r²SCAN+rVV10's least direct gap, at Γ, is forbidden or nearly so: its Kane energy 2|p|²/m is under 0.01 eV. The first transition at that point whose mean Kane energy is 1 eV or more lies 0.26 eV higher.", "The polarisations' onsets lie close together: their spread, from where one reaches 1 per μm to where all do, is 0.03 eV.", "Up to 8 eV, the mean ε₂, smoothed by 0.1 eV, has peaks of 4.7 at 1.3 eV, 18 at 2.2 eV and 13 at 3.2 eV.", "Light of 589 nm lies above the direct gap, so the index there is the real part of a complex one, which we haven't tested and which can change fast with the wavelength. The mean index doesn't rise from 656 nm to 486, where it is 4.86 and 3.08, so it has no Abbe number.", "Sunlight (AM1.5G) offers 56.8 mA/cm² above the band gap of 0.76 eV, of which a film 500 nm thick on a mirror, with no reflection at its front, absorbs 44.3 by direct transitions. With only the radiative loss of a perfect absorber with that gap, a film's efficiency would be 19.4%.", "Spin–orbit coupling, which is left out, narrows the least direct gap by 0.45 eV, and may move the onsets by as much. A solar cell's efficiency could be far from this one.", "Spin–orbit coupling may invert these bands, which would make this spectrum's edge false.", "The remaining notes are on the crystal's structure and ground state.", "The crystal lies 116 meV per atom above another structure of this formula, one built by analogy with a form of AcMg₃Bi₃, in space group R-3."]}, "run_times": {"this_property": ["HSE06 single point with band energies (14 atoms, 54 k-points, bands at 3 k-points): 83 s on 32 vCPUs (Intel Xeon).", "r²SCAN+rVV10 single point with independent-particle optics (14 atoms, 72 k-points, 199 bands, k·p interpolation between the k-points): 1.7 min on 4 vCPUs (Intel Xeon).", "r²SCAN+rVV10 single point with independent-particle optics (14 atoms, 72 k-points, 1 k-point for the optics, 49 empty bands): 39 s on 4 vCPUs (Intel Xeon).", "Together these used 54 vCPU-minutes."]}}